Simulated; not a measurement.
{"formula": "RbOH", "space_group": "P2_1/m", "property": "relaxed structure and formation energy", "method": {"name": "r²SCAN", "program": "dft", "known_error": "On oxides and halides in our tests, it missed measured formation enthalpies by 0.07 eV per atom and volumes by 1% on average. Its competing phases and elements may have used one too. Put on one zero, their energies agreed within 0.13 meV per atom in nine of ten, but about one magnetic run in fifty ended in another state."}, "notes": ["A learned potential took the relaxation's first steps, and DFT finished it. No distortion of lower symmetry was looked for, except any that an order of spins or orbitals brings, so the crystal may be unstable against one.", "The hull is built from a list of measured and predicted phases of these elements, in the same method. Most of those were relaxed by a learned potential and then loosely by DFT, which in a few left the potential's cell as it was.", "The formation energy leaves out zero-point energy, which matters with so much hydrogen.", "The formation energy is relative to bcc Rb, O₂ molecules and H₂ molecules.", "A real form can lie above another if it is made at high pressure or temperature. DFT can also misrank two forms, as r²SCAN puts rutile above anatase, and hcp Co above bcc.", "The gap in r²SCAN is typically 20 to 30% too narrow, by our tests."], "caution": "Some of these results are doubtful; see the notes after them.", "structure": {"cell": {"a": 4.157, "b": 4.181, "c": 5.968, "beta": 103.64}, "sites": [["Rb", "2e", 0.1746, 0.25, 0.2877], ["O", "2e", 0.323, 0.25, 0.7678], ["H", "2e", 0.4761, 0.25, 0.9165]], "relaxed_in": "r²SCAN", "before_relaxation": {"source": "a calculated one from the Materials Project", "space_group": "P2_1/m", "cell": {"a": 4.172, "b": 4.156, "c": 5.952, "beta": 104.16}, "sites": [["Rb", "2e", 0.1733, 0.25, 0.2883], ["O", "2e", 0.329, 0.25, 0.7699], ["H", "2e", 0.4778, 0.25, 0.9223]]}}, "values": {"formation_energy_eV_per_atom": -1.392, "energy_above_hull_meV_per_atom": 16, "cohesive_energy_eV_per_atom": 3.37, "band_gap_eV": 3.91, "gap_is_direct": false, "least_direct_gap_eV": 3.97, "density_g_per_cm3": 3.38, "volume_Å3_per_atom": 16.8, "magnetic_order": "none", "dimensions_of_bonding": 3, "is_polar": false, "nearest_neighbours_Å": {"O–H": 0.96, "Rb–O": 2.79}, "neighbours": {"Rb": "6 O at 2.79 to 3.30 Å [RbO₆ octahedron, uneven bonds, angles 67 to 100°]", "O": "1 H at 0.96 Å and 6 Rb at 2.79 to 3.30 Å", "H": "1 O at 0.96 Å, facing 2 O at 2.81 Å (O–H···O 130°, beyond van der Waals contact)"}, "shortest_distances_of_other_pairs_Å": {"Rb–Rb": 3.83}, "lowest_mixture_of_other_formulas": [{"formula": "RbOH·H2O", "space_group": "Cmc2_1", "share_of_atoms": 0.667, "formation_energy_eV_per_atom": -1.292, "structure_is_from": "the Materials Project"}, {"formula": "Rb2O", "space_group": "Fm-3m", "share_of_atoms": 0.333, "formation_energy_eV_per_atom": -1.059, "structure_is_from": "the Materials Project"}], "energy_above_that_mixture_meV_per_atom": -178}, "measured": ["Measured: density 3.2 g/cm³ (298 K).", "Measured: density 3.203 g/cm³ (284 K).", "Measured: formation enthalpy -418.2 kJ/mol, or -1.445 eV/atom (298.15 K).", "Measured: formation enthalpy -98.9 kcal/mol (298 K).", "Measured: formation enthalpy -418.2 kJ/mol (298.15 K)."], "notes_on_the_results": {"notes": ["The strongest bonds, judged by their lengths, form layers, but the longer bonds between those add up to enough for the network to count as three-dimensional. They wouldn't if all were about 0.1 Å longer, so calling it three-dimensional says little about how firmly the layers hold.", "The crystal lies 16 meV per atom above another structure of this formula, one from the Materials Project in space group Cmc2_1. That structure has a formation energy of −1.408 eV per atom and 15.7 Å³ per atom, and is listed with 6 atoms in its primitive cell. On its own mesh of k-points, that structure's gap is 4.3 eV in r²SCAN. The Materials Project or the COD lists a sample in that space group.", "The relaxed crystal is itself among the listed phases, one from the Materials Project, and the Materials Project or the COD lists a sample in its space group.", "No moments survive from a start with parallel spins.", "The band gap is indirect, from the zone-boundary point k = (0, 0, 0.5) to Γ. The least direct gap lies at Γ. Here k is in the reciprocal axes of the conventional cell."]}, "run_times": {"relaxation_and_ground_state": ["r²SCAN single point, 2 runs (6 atoms): 8 s (90 k-points, spin-polarised) and 11 s (400 k-points) on 4 vCPUs (AMD EPYC).", "r²SCAN relaxation (6 atoms, 90 k-points, 8 steps): 9 s on 4 vCPUs (AMD EPYC).", "r²SCAN single point with band energies, 2 runs (6 atoms, 90 k-points): 6 s (bands at 20 k-points) and 12 s (bands at 180 k-points) on 4 vCPUs (AMD EPYC).", "Together these used 3.1 vCPU-minutes."]}}